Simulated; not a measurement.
{"formula": "BaBiO3", "space_group": "Fm-3m", "property": "Seebeck coefficient against doping and temperature", "of": {"carriers": "electrons"}, "method": {"name": "Boltzmann equation at a constant relaxation time, on r²SCAN's bands with spin–orbit coupling", "program": "The DFT code and BoltzTraP2 26.3.1", "known_error": "In our tests on six undoped semimetals at 300 K, it had the wrong sign in four, and missed the measured coefficients by 9 to 177 μV/K. In later tests with the DFT code on ScAs and WSi₂, whose bands overlap by over 1 eV, it had the right signs, and missed their small coefficients by up to 7 μV/K. In our tests on 18 doped crystals with gaps under 1 eV in r²SCAN, it missed 76 measured coefficients by 24 μV/K in the median, and nine in ten by under 100."}, "notes": ["BoltzTraP2 interpolated the bands from 359 k-points that symmetry leaves distinct, and misses further points near the edges by about 1 meV.", "Each mass is that of one parabolic band with as many electrons and the same conductivity or Seebeck coefficient. Those are of the electrons alone, and count the undoped crystal's own among them.", "While one sign of carrier conducts, the coefficient depends on how the relaxation time changes with energy, and not on its length. The second set of values has scattering in proportion to the density of states, which in doped crystals missed measurements by more, nearly always falling short, and sometimes had the wrong sign. Among undoped semimetals it had the measured sign in CoSi, NbP, NbAs, TaAs and ScAs, but on r²SCAN's bands not in Fe₂VAl.", "Doping only moves the Fermi level in the static crystal's bands, which is crude at 10²¹ per cm³. Phonon drag and polarons are left out, and whether the crystal can be so doped or so heated isn't calculated."], "caution": "Some of these results are doubtful; see the notes after them.", "values": {"net_doping_per_cm3": [1e+18, 1e+19, 1e+20, 1e+21], "seebeck_coefficient_microvolt_per_K": {"300 K": [15, 9, -46, -18], "600 K": [1, -3, -39, -36], "900 K": [-7, -10, -35, -52]}, "seebeck_coefficient_with_scattering_by_density_of_states_microvolt_per_K": {"300 K": [-83, -80, -49, -4], "600 K": [-71, -71, -62, -8], "900 K": [-64, -64, -61, -13]}, "conductivity_over_relaxation_time_1e18_per_ohm_m_s": {"300 K": [13, 13, 16, 97], "600 K": [22, 22, 24, 95], "900 K": [31, 31, 33, 93]}, "undoped_seebeck_coefficient_microvolt_per_K": {"300 K": 16, "600 K": 1, "900 K": -7}, "undoped_seebeck_coefficient_with_scattering_by_density_of_states_microvolt_per_K": {"300 K": -83, "600 K": -71, "900 K": -64}, "undoped_conductivity_over_relaxation_time_1e18_per_ohm_m_s": {"300 K": 13, "600 K": 22, "900 K": 31}, "undoped_carriers_of_each_sign_per_cm3": {"300 K": 6.6e+19, "600 K": 1.2e+20, "900 K": 1.8e+20}, "fermi_level_above_the_conduction_band_bottom_eV": {"300 K": [0.1, 0.11, 0.15, 0.56], "600 K": [0.14, 0.14, 0.18, 0.55], "900 K": [0.17, 0.17, 0.2, 0.54]}, "conductivity_mass_in_electron_masses": {"300 K": [0.2, 0.2, 0.21, 0.29], "600 K": [0.22, 0.22, 0.22, 0.3], "900 K": [0.23, 0.23, 0.24, 0.3]}, "seebeck_mass_in_electron_masses": {"300 K": [0.53, 0.53, 0.54, 0.6], "600 K": [0.55, 0.55, 0.55, 0.6], "900 K": [0.56, 0.56, 0.56, 0.6]}, "highest_power_factor_over_relaxation_time_1e10_W_per_m_K2_s": {"300 K": 5.4, "600 K": 16, "900 K": 28}, "doping_at_that_power_factor_per_cm3": {"300 K": 2e+20, "600 K": 4e+20, "900 K": 7e+20}, "seebeck_coefficient_at_that_power_factor_microvolt_per_K": {"300 K": -47, "600 K": -59, "900 K": -64}, "overlap_of_these_bands_eV": 0.09}, "structure": {"cell": {"a": 8.742}, "sites": [["Ba", "8c", 0.25, 0.25, 0.25], ["Bi", "4a", 0, 0, 0], ["Bi", "4b", 0.5, 0.5, 0.5], ["O", "24e", 0.2418, 0, 0]], "relaxed_in": "r²SCAN", "starting_structure": "a calculated one from the Materials Project"}, "ground_state": {"method": "r²SCAN", "program": "dft", "energy_above_hull_meV_per_atom": 21, "magnetic_order": "none"}, "notes_on_the_results": {"notes": ["The undoped crystal's own electrons and holes change the coefficient by 10 μV/K or more up to 10²⁰ per cm³ at 300 K, up to 10²⁰ at 600 K and up to 10²⁰ at 900 K, and the second set's often at heavier doping and lower temperature too. Those values, of which some even have their sign reversed, hang on the overlap, and on giving electrons and holes the same relaxation time. r²SCAN can close a real gap. HSE06 gives these bands a gap of 0.26 eV.", "The bands have an overlap of 0.09 eV, against a gap or overlap of under 0.05 eV without spin–orbit coupling. A narrow gap or an overlap can change much with the method, and these results with it.", "Within 0.3 eV of their bottom, the conduction bands have minima at L (4 valleys). Valleys with a barrier of under 15 meV between them count as one.", "If the real crystal has a gap, even HSE06 may leave it too narrow or closed, since the structure was relaxed without one, which can move the bonds that set it.", "The undoped values hang on the overlap, and the coefficient above all on the assumption that electrons and holes have the same relaxation time. At 300 and 600 K the two sets disagree even in its sign, so the bands alone don't settle it.", "The highest power factor is sought among the dopings of 10¹⁷ to 10²¹ per cm³ that give the coefficient the carriers' own sign, and leave the Fermi level within 0.5 eV of the overlap. At 300, 600 and 900 K its coefficient is under 100 μV/K in size, so the carriers' own conduction of heat would leave a poor thermoelectric.", "The remaining notes are on the crystal's structure and ground state.", "The crystal lies 21 meV per atom above another structure of this formula, a measured one (COD 2100570) in space group C2/m.", "The ground state's bands, in r²SCAN, touch or overlap only slightly, and that functional can close a real gap."]}, "run_times": {"this_property": ["r²SCAN+SOC single point with band energies, 4 runs (10 atoms, 7×7×7 k-mesh): from 10 s (bands at 16 k-points) to 31 s (bands at 141 k-points) on 16 vCPUs (AMD EPYC), summing to 82 s.", "BoltzTraP2, band interpolation and Boltzmann transport (10 atoms, 2 bands, 359 irreducible k-points): 9 s on 4 vCPUs (Intel Xeon).", "BoltzTraP2, band interpolation and search for valleys (10 atoms, 2 bands, 359 irreducible k-points): 8 s on 4 vCPUs (Intel Xeon).", "Together these used 23 vCPU-minutes."]}}